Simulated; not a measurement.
{"formula": "HfCo4Zn", "space_group": "F-43m", "property": "Bader charges", "method": {"name": "r²SCAN, with Bader's analysis of the density", "program": "our DFT code", "known_error": "In our tests on over 100 crystals, our DFT code's and VASP's mean charges of an element differed by 0.01 e in the median, and by about 0.3 e at most, in perchlorates, where our DFT code's match a calculation with all the electrons."}, "notes": ["A Bader charge is not an oxidation state: in a salt it's usually smaller, and in an alloy it also counts how the atoms share the space.", "Our own script averages the atoms' charges, and gives any maximum of the density on a bond between two like atoms of a non-metal or metalloid to those atoms.", "Electrons between the atoms, as in an electride, count as an atom's unless the density has a maximum there.", "The values leave out spin–orbit coupling.", "The remaining notes are on the crystal's structure and ground state.", "r²SCAN puts the magnetic metals Cr, Fe and Co too low in energy beside many of their compounds, so one that has been made can seem unstable, most of all where that element is among its competing phases.", "r²SCAN can give a metal moments that are too large, or that the real one lacks, and can choose the wrong order."], "structure": {"cell": {"a": 6.747}, "sites": [["Hf", "4a", 0, 0, 0], ["Co", "16e", 0.6253, 0.6253, 0.6253], ["Zn", "4c", 0.25, 0.25, 0.25]], "relaxed_in": "r²SCAN", "starting_structure": "a calculated one from the Open Quantum Materials Database"}, "values": {"mean_charges_e": {"Hf": 1.58, "Co": -0.42, "Zn": 0.09}, "mean_basin_volumes_Å3": {"Hf": 13.1, "Co": 12.7, "Zn": 13.0}}, "ground_state": {"method": "r²SCAN", "program": "our DFT code", "energy_above_hull_meV_per_atom": 9, "magnetic_order": "ferromagnetic"}, "run_times": {"this_property": ["Our DFT code, r²SCAN single point with Bader charges (6 atoms, 11×11×11 k-mesh, spin-polarised): 65 s on 4 vCPUs (AMD EPYC)."]}}